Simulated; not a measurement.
{"film": "amorphous ZrSiO₄", "guest": "Ti", "method": "Plane-wave PAW DFT in our DFT code, at Γ, in fixed periodic cells with one added atom of the guest. Many starts were proposed by a learned potential, and r²SCAN found every structure here, with a cutoff of 330 eV, coarse grids and a held total spin. Energies are single points at those structures, with a free spin and the program's search for lower electronic states, in r²SCAN, r²SCAN+rVV10 and PBEsol at 570 eV, and in HSE06 and DD-PBE0 at 510 eV. (The cutoffs are smooth, and the program's warnings quote their upper ends, 10% higher.) Another method may prefer another site, spin or path than r²SCAN's. DD-PBE0 is PBE0 with 1/ε∞ of exact exchange, here 0.3. A full shell with a wide gap was tested for a magnetic state only in r²SCAN. There is no spin–orbit coupling, and no thermal or zero-point term. A cell's highest filled and lowest empty Kohn–Sham levels are given where they lie at the guest, shifted for its images, which can put them outside the gap.", "cells": "The film is modelled by 6 periodic cells, with no surface, which were chosen from 8 for a low energy, a wide gap and few dangling bonds. First the learned potential PET-MAD-S 1.6 quenched them from the melt at a median rate of about 70 K/ps, with springs to keep hot anions from pairing. r²SCAN, in an earlier build of our DFT code, then aged each by keeping whichever of over 100 local disturbances lowered it, and r²SCAN+rVV10 relaxed it to zero stress. This record uses 2 of them.", "check_against_measurements": "We found no measured energy of solution or charge level to check these against. Ten ions' bonds in silica, two silicate glasses and As₂Se₃ were a mean of 3.7% from those in X-ray absorption, and mostly too long, which missed our mark of 3%. The measured ions have compensating charges nearby, which these lack, and six are in a glass of another composition.", "known_errors": "Cells scatter by a median 0.14 eV, and in 10 trials another seed's first search moved the stablest energy by a mean of 0.15 eV (each about 6% of a typical one), and at worst by 0.65 eV. In cells four times as large, 9 energies at charge +1 moved by a mean of 0.02 eV (about 1%), 16 at +2 by 0.10 eV (2%), and 10 at higher charges by 0.25 eV (5%), and at worst by 0.53 eV. About a tenth of charged sites have a potential that is centred away from the guest, and can be further off. VASP's r²SCAN, at the same structures, differed from 21 energies of solution by a mean of 0.04 eV (1.5%). A search twice as hard found a site over 0.1 eV lower for 16 of 81 charges, and ended that much higher for 3. Real films have rarer and deeper sites, and other defects, than a few small cells do, and their density may differ.", "film_alone": {"atoms_in_a_cell": {"O": 72, "Si": 18, "Zr": 18}, "density_g_per_cm3": 3.84, "r²SCAN_permittivity_at_Γ_as_a_median_of_three_cells": {"static": 10.43, "optical": 3.29}, "gap_at_Γ_eV": {"r²SCAN": 4.34, "r²SCAN+rVV10": 4.32, "PBEsol": 3.81, "HSE06": 5.51, "DD-PBE0": 6.78}}, "definitions": "An energy of solution is that of moving one atom from its own crystal (hcp Ti, relaxed in each semilocal method on a dense mesh), or from the vacuum, to the lowest site found in a cell. Any electrons go to or from the middle of that method's gap. A real contact sets another Fermi level, and each eV higher adds the charge × 1 eV, so a negative energy needn't mean that the metal dissolves. A charge is the whole cell's, and needn't be the guest's oxidation state. Its images are corrected by Kumagai and Oba's scheme. Charges from 0 to +4 were tried. A learned potential relaxed over 100 starts in a cell, in its voids and its bonds, and at each charge r²SCAN relaxed the lowest few and some others. In cell 1 r²SCAN also started from low sites found there for Al, Ta and Ru. In cell 2 r²SCAN also started from low sites found there for Ta, Ag and Mo. The guest replaces no atom, so a slow reaction with the film could end lower. A charge has values only if r²SCAN leaves no loose electron, hole or spin in the film in at least half of the cells, though the film's own bonds may take up or give a pair of electrons. A level under 0 or over the gap lies in a band. Two of the film's atoms count as bonded up to 0.33 Å over their covalent radii's sum, unless both are Si, Ge, B or P and they share two or more N, O or C neighbours. A bond is listed as broken or made only if their distance also changes by over 0.5 Å, and a metal's contacts with metals, Si or Ge aren't listed.", "stablest_charge_at_mid-gap": {"r²SCAN": "+4", "r²SCAN+rVV10": "+4", "PBEsol": "+4", "HSE06": "+4", "DD-PBE0": "+4"}, "its_mean_energy_of_solution_eV": {"from_its_crystal": {"r²SCAN": -4.85, "r²SCAN+rVV10": -4.95, "PBEsol": -4.47}, "from_the_free_atom": {"r²SCAN": -9.49, "r²SCAN+rVV10": -9.83, "PBEsol": -10.29, "HSE06": -9.84, "DD-PBE0": -9.97}}, "references'_moments_μB": {"the_free_atom": {"r²SCAN": 4.0, "r²SCAN+rVV10": 4.0, "PBEsol": 4.0, "HSE06": 2.0, "DD-PBE0": 2.0}}, "mean_charge_levels_over_the_valence_edge_eV": {"r²SCAN": {"+4/+3": 2.76, "+3/+2": 3.56}, "r²SCAN+rVV10": {"+4/+3": 2.76, "+3/+2": 3.53}, "PBEsol": {"+4/+3": 2.61, "+3/+2": 3.03}, "HSE06": {"+4/+3": 3.32, "+3/+2": 4.5}, "DD-PBE0": {"+4/+3": 3.93, "+3/+2": 5.23}}, "methods_agree_on": {"the_stablest_charge": true, "the_sign_from_its_crystal": true, "the_sign_from_the_free_atom": true}, "by_charge": {"+2": {"mean_from_its_crystal_eV": {"r²SCAN": -2.87, "r²SCAN+rVV10": -2.98, "PBEsol": -2.64}, "mean_from_the_free_atom_eV": {"r²SCAN": -7.51, "r²SCAN+rVV10": -7.86, "PBEsol": -8.46, "HSE06": -7.53, "DD-PBE0": -7.59}, "r²SCAN_lowest_sites": {"cell 1": {"from_its_crystal_eV": -3.38, "charge_correction_in_that_eV": 0.37, "film's_bonds_changed": {"broken": {"Zr–O": 10}, "made": {"Zr–O": 9, "Si–O": 1}}, "neighbours_Å": "O 1.83, O 1.88, O 1.90, O 2.13, O 2.21", "guest's_Bader_charge_e": 2.0, "cell's_moment_μB": 0.0, "guest's_Hirshfeld_moment_μB": 0.21, "lowest_empty_level": {"over_the_film's_valence_edge_eV": 3.88, "share_on_the_guest": 0.66}, "atoms_within_3.6_Å_of_the_guest_xyz": "O -1.04 -0.35 1.46; O 0.08 -1.56 -1.04; O 1.52 -0.76 0.87; O 0.05 1.86 -1.02; O -1.90 0.41 -1.04; Si -1.05 1.34 -2.13; O -0.31 0.34 -3.15; Si -0.92 -2.80 -1.23; Zr 3.20 0.44 0.42; Zr 1.44 2.95 0.31; Si -1.58 -0.20 2.95; Si 2.08 -1.99 1.77; O 2.25 1.81 2.02; O -2.03 -2.95 -0.09"}, "cell 2": {"from_its_crystal_eV": -2.36, "charge_correction_in_that_eV": 0.29, "film's_bonds_changed": {"broken": {"Zr–O": 14, "Si–O": 3}, "made": {"Zr–O": 13, "Si–O": 3}}, "neighbours_Å": "O 1.77, O 1.99, O 2.04, O 2.04, O 2.07", "guest's_Bader_charge_e": 2.05, "cell's_moment_μB": 0.0, "guest's_Hirshfeld_moment_μB": 0.74, "atoms_within_3.6_Å_of_the_guest_xyz": "O -0.66 -1.42 -0.83; O -0.16 1.43 -1.38; O 2.00 0.01 -0.41; O 0.49 -0.83 1.80; O -1.35 0.86 1.31; Zr 1.73 1.17 -2.09; Si 0.97 -2.40 1.71; Zr -0.61 0.25 3.21; O 1.97 -2.64 0.43; O -0.39 -3.26 1.48"}}}, "+3": {"mean_from_its_crystal_eV": {"r²SCAN": -4.26, "r²SCAN+rVV10": -4.35, "PBEsol": -3.76}, "mean_from_the_free_atom_eV": {"r²SCAN": -8.9, "r²SCAN+rVV10": -9.23, "PBEsol": -9.58, "HSE06": -9.28, "DD-PBE0": -9.43}, "r²SCAN_lowest_sites": {"cell 1": {"from_its_crystal_eV": -4.76, "charge_correction_in_that_eV": 0.82, "film's_bonds_changed": {"broken": {"Zr–O": 15, "Si–O": 2}, "made": {"Zr–O": 14, "Si–O": 3}}, "neighbours_Å": "O 1.76, O 1.93, O 2.02, O 2.04, O 2.17", "guest's_Bader_charge_e": 2.01, "cell's_moment_μB": 1.0, "guest's_Hirshfeld_moment_μB": 0.76, "highest_filled_level": {"over_the_film's_valence_edge_eV": 2.45, "share_on_the_guest": 0.7}, "atoms_within_3.6_Å_of_the_guest_xyz": "O 0.23 -1.29 -1.18; O 0.84 1.52 -0.83; O -0.87 -0.73 1.66; O -1.89 0.77 0.02; O 1.73 0.64 1.14; Si 1.75 2.26 0.37; Si -2.43 1.27 -1.47; Si -0.61 -2.30 2.11; O 0.44 2.91 1.31; O 0.86 -2.75 1.58; Zr -2.59 0.34 2.14; Zr 2.50 -1.38 1.85; O -1.40 2.24 -2.23; O -2.59 -0.03 -2.50"}, "cell 2": {"from_its_crystal_eV": -3.76, "charge_correction_in_that_eV": 0.68, "film's_bonds_changed": {"broken": {"Zr–O": 14, "Si–O": 3}, "made": {"Zr–O": 13, "Si–O": 3}}, "neighbours_Å": "O 1.77, O 2.00, O 2.02, O 2.03, O 2.04", "guest's_Bader_charge_e": 2.07, "cell's_moment_μB": 1.0, "guest's_Hirshfeld_moment_μB": 0.71, "highest_filled_level": {"over_the_film's_valence_edge_eV": 2.65, "share_on_the_guest": 0.64}, "atoms_within_3.6_Å_of_the_guest_xyz": "O -0.67 -1.40 -0.85; O -0.20 1.48 -1.33; O 1.98 0.05 -0.41; O 0.52 -0.81 1.79; O -1.37 0.74 1.32; Zr 1.70 1.19 -2.09; Si 0.95 -2.39 1.71; Zr -0.59 0.26 3.22; O 1.96 -2.62 0.43; O -0.42 -3.21 1.46; Si -2.85 1.30 1.72"}}}, "+4": {"mean_from_its_crystal_eV": {"r²SCAN": -4.85, "r²SCAN+rVV10": -4.95, "PBEsol": -4.47}, "mean_from_the_free_atom_eV": {"r²SCAN": -9.49, "r²SCAN+rVV10": -9.83, "PBEsol": -10.29, "HSE06": -9.84, "DD-PBE0": -9.97}, "r²SCAN_lowest_sites": {"cell 1": {"from_its_crystal_eV": -5.2, "charge_correction_in_that_eV": 1.53, "film's_bonds_changed": {"broken": {"Zr–O": 14, "Si–O": 2}, "made": {"Zr–O": 13, "Si–O": 3}}, "neighbours_Å": "O 1.70, O 1.86, O 1.88, O 1.94, O 2.15", "guest's_Bader_charge_e": 2.3, "cell's_moment_μB": 0, "lowest_empty_level": {"over_the_film's_valence_edge_eV": 2.53, "share_on_the_guest": 0.7}, "atoms_within_3.6_Å_of_the_guest_xyz": "O 0.09 -1.27 -1.12; O 0.95 1.35 -0.86; O -1.71 0.77 -0.04; O -0.69 -0.78 1.64; O 1.78 0.44 1.13; Si 1.87 2.09 0.38; O 0.53 2.69 1.30; Si -2.31 1.29 -1.52; Si -0.46 -2.37 2.10; Zr -2.41 0.28 2.33; O 0.99 -2.83 1.57; O -1.26 2.27 -2.22; O -2.48 0.01 -2.54; Zr 2.67 -1.52 1.88"}, "cell 2": {"from_its_crystal_eV": -4.49, "charge_correction_in_that_eV": 1.33, "film's_bonds_changed": {"broken": {"Zr–O": 14, "Si–O": 3}, "made": {"Zr–O": 12, "Si–O": 3}}, "neighbours_Å": "O 1.71, O 1.93, O 1.94, O 1.97, O 2.00", "guest's_Bader_charge_e": 2.33, "cell's_moment_μB": 0, "lowest_empty_level": {"over_the_film's_valence_edge_eV": 2.64, "share_on_the_guest": 0.68}, "atoms_within_3.6_Å_of_the_guest_xyz": "O -0.64 -1.36 -0.82; O -0.14 1.42 -1.29; O 1.88 0.00 -0.47; O 0.52 -0.76 1.74; O -1.36 0.73 1.26; Zr 1.81 1.23 -2.10; Si 0.96 -2.36 1.73; Zr -0.58 0.31 3.22; O 1.96 -2.61 0.45; O -0.42 -3.18 1.48; Si -2.83 1.30 1.69"}}}}, "charges_with_no_value": {"0": "In r²SCAN an electron lies in the film, away from the guest, in most or all of the cells.", "+1": "In r²SCAN an electron lies in the film, away from the guest, in most or all of the cells."}, "doubts": ["Some of these results are doubtful; see the notes after them."], "notes_on_the_results": {"doubts": ["At charge +2 in cell 1, in HSE06 and DD-PBE0, an electron lies in the film, away from the guest.", "At charge +2 in cell 1, the state in HSE06 and DD-PBE0 has opposite spins on different atoms, but the structure was found without spin.", "At charge +2 in cell 2, in r²SCAN, r²SCAN+rVV10, PBEsol, HSE06 and DD-PBE0, an electron lies in the film, away from the guest.", "At charge +2 in cell 2, the state in r²SCAN, r²SCAN+rVV10, PBEsol, HSE06 and DD-PBE0 has a moment of about 0 μB, but the structure was found with 2.", "At charge +2 in cell 2, the program questions the state or energy in r²SCAN, r²SCAN+rVV10 and PBEsol (cancelled_moments)."]}, "run_times": ["the guest's starting places, by geometry alone, 2 runs: 6 to 7 s each on 4 vCPUs (AMD EPYC 9755).", "relaxations with a learned potential, and not DFT, 20 runs (109 atoms): 6 to 26 s each on one shared H100.", "relaxations at each charge, in r²SCAN at the searches' cutoff, in our DFT code, 2 runs (109 atoms): 134 to 157 s each on one H100.", "relaxations at each charge, in r²SCAN at the searches' cutoff, in our DFT code, 9 runs (109 atoms): 162 to 2,133 s each on 4 vCPUs (AMD EPYC 9755).", "relaxations of the film with the guest taken out, in r²SCAN at the searches' cutoff, in our DFT code, 8 runs (108 atoms): 186 to 570 s each on 4 vCPUs (AMD EPYC 9755).", "single points in r²SCAN, with the search for lower states, in our DFT code, 8 runs (108 atoms): 65 to 303 s each on 8 vCPUs (AMD EPYC 9755).", "single points in r²SCAN, then r²SCAN+rVV10, then PBEsol, with the search for lower states, in our DFT code, 8 runs (108 to 109 atoms): 109 to 800 s each on 8 vCPUs (AMD EPYC, AMD EPYC 9755).", "single points in HSE06, then DD-PBE0, with the search for lower states, in our DFT code, 2 runs (108 atoms): 16 to 18 s each on one H200.", "single points in HSE06, then DD-PBE0, with the search for lower states, in our DFT code, 6 runs (109 atoms): 17 to 41 s each on one H100.", "the free atom in r²SCAN, in our DFT code (1 atoms): 245 s on 8 vCPUs (AMD EPYC).", "the free atom in r²SCAN+rVV10, in our DFT code (1 atoms): 95 s on 8 vCPUs (AMD EPYC).", "the free atom in PBEsol, in our DFT code (1 atoms): 60 s on 8 vCPUs (AMD EPYC).", "the free atom in HSE06, in our DFT code (1 atoms): 80 s on 8 vCPUs (AMD EPYC).", "the free atom in DD-PBE0, in our DFT code (1 atoms): 155 s on 8 vCPUs (Intel Xeon).", "the guest's own crystal, relaxed in r²SCAN, in our DFT code (2 atoms): 14 s on 8 vCPUs (AMD EPYC).", "the guest's own crystal, relaxed in r²SCAN+rVV10, in our DFT code (2 atoms): 18 s on 8 vCPUs (AMD EPYC).", "the guest's own crystal, relaxed in PBEsol, in our DFT code (2 atoms): 10 s on 8 vCPUs (AMD EPYC)."]}